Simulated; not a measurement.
{"formula": "LiTlMnCl4", "space_group": "P2_1/m", "property": "effective masses", "method": {"name": "r²SCAN+U+rVV10 without spin–orbit coupling or phonons, as the bare bands' conductivity masses, averaged over each edge's carriers at 300 K", "program": "The DFT code and BoltzTraP2 26.3.1", "known_error": "We have no test on magnets, whose masses depend strongly on the functional and the U."}, "notes": ["A carrier's mass is the harmonic mean over directions.", "The distance to the next band is the least at one k-point, among the states within 0.1 eV of the edge.", "Spin–orbit coupling on its heavy atoms can change the masses markedly.", "The moments are held in their order, which a real crystal may have lost at 300 K. Another order, even of nearly the same energy, can halve or double a heavy mass.", "These masses can depend strongly on the U, and with the same U two codes differed by a quarter in one of our tests. Real carriers in such a crystal may hop as small polarons, which are left out.", "Coordinates of k are in the reciprocal axes of the conventional cell.", "The remaining notes are on the crystal's structure and ground state.", "In our tests on five chlorides and bromides, the gap in r²SCAN with a U was up to 1.5 eV too narrow.", "With spin–orbit coupling a gap in r²SCAN+U+rVV10 is usually too narrow, so it needn't be nearer the real one than the gap without.", "r²SCAN+U+rVV10 can choose the wrong magnetic order, or give one to a crystal that really has none."], "caution": "The crystal's structure or ground state is in some doubt; see the notes after the results.", "values": {"electron_mass_mₑ": 1.8, "electron_masses_by_direction_mₑ": {"along b": 1.3, "at 5° from the normal to the bc plane": 1.8, "at 5° from c": 2.8}, "electron_density_of_states_mass_mₑ": 2.4, "effective_density_of_conduction_states_at_300_K_per_cm3": 9.3e+19, "conduction_bottom_at": "near k = (0.5, 0.38, 0)", "distance_to_the_next_conduction_band_of_its_spin_eV": 0.04, "hole_mass_mₑ": 3.0, "hole_masses_by_direction_mₑ": {"along c": 1.3, "normal to the bc plane": 7.6, "along b": 12}, "hole_density_of_states_mass_mₑ": 4.7, "effective_density_of_valence_states_at_300_K_per_cm3": 2.5e+20, "valence_top_at": "zone-boundary point k = (0.5, 0.5, −0.5)", "distance_to_the_next_valence_band_of_its_spin_eV": 0.15}, "structure": {"cell": {"a": 6.271, "b": 6.698, "c": 7.983, "beta": 98.38}, "sites": [["Li", "2e", 0.1422, 0.25, 0.317], ["Tl", "2e", 0.3046, 0.25, 0.9257], ["Mn", "2e", 0.6691, 0.25, 0.4428], ["Cl", "2e", 0.0434, 0.25, 0.5795], ["Cl", "2e", 0.8155, 0.25, 0.1495], ["Cl", "4f", 0.4001, -0.0032, 0.3014]], "relaxed_in": "r²SCAN+U+rVV10 (U = 1.7 eV on Mn)", "starting_structure": "a calculated one from the Alexandria database"}, "ground_state": {"method": "r²SCAN+U+rVV10", "program": "dft", "energy_above_hull_meV_per_atom": 84, "magnetic_order": "antiferromagnetic"}, "notes_on_the_results": {"notes": ["The remaining notes are on the crystal's structure and ground state.", "The crystal's relaxation moved far from the starting structure."]}, "run_times": {"this_property": ["r²SCAN+U+rVV10 single point with band energies, 7 runs (14 atoms, 120 k-points, spin-polarised): from 17 s (bands at 1 k-point) to 2.4 min (bands at 284 k-points) on 16 vCPUs (Intel Xeon), summing to 8.4 min.", "BoltzTraP2, band interpolation and Boltzmann transport (14 atoms, 12 bands, 571 irreducible k-points): 21 s on 4 vCPUs (AMD EPYC).", "Together these used 2.3 vCPU-hours."]}}